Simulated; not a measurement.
{"formula": "Nb2FeCo3", "space_group": "P6_3/mmc", "property": "plasma frequency and Fermi velocity", "method": {"name": "r²SCAN", "program": "The DFT code and BoltzTraP2 26.3.1", "known_error": "In our tests on 28 metals, its plasma frequencies missed the measured ones by 13% in the median and were mostly too high, most of all in the magnets Fe and FeSn, at 1.7 and 2.6 times the measured."}, "notes": ["BoltzTraP2 interpolated the bands from 2016 irreducible k-points. The sums over the Fermi surface are at 300 K, without spin–orbit coupling, averaged over magnetic domains. The plasma frequency is Drude's, unscreened. All electrons are taken to have one mean free path λ, which isn't calculated. Correlations that make electrons heavier are left out.", "These are the figures of the magnetic order that is given, and can change much with that order.", "The remaining notes are on the crystal's structure and ground state.", "r²SCAN puts the magnetic metals Cr, Fe and Co too low in energy beside many of their compounds, so one that has been made can seem unstable, most of all where that element is among its competing phases.", "r²SCAN can give a metal moments that are too large, or that the real one lacks, and can choose the wrong order."], "caution": "The crystal's structure or ground state is in some doubt; see the notes after the results.", "structure": {"cell": {"a": 4.888, "c": 7.613}, "sites": [["Nb", "4f", "1/3", "2/3", 0.0549], ["Fe", "2a", 0, 0, 0], ["Co", "6h", 0.8298, 0.6596, 0.25]], "relaxed_in": "r²SCAN", "starting_structure": "a calculated one from the Materials Project"}, "values": {"plasma_frequency_eV": 1.92, "rms_fermi_velocity_1e5_m_per_s": 1.26, "resistivity_times_mean_free_path_1e-16_ohm_m2": 18.5, "lowest_plasma_frequency_eV": 1.82, "highest_plasma_frequency_eV": 2.1, "resistivity_times_mean_free_path_along_best_axis_1e-16_ohm_m2": 15.2, "resistivity_times_mean_free_path_along_worst_axis_1e-16_ohm_m2": 20.7}, "ground_state": {"method": "r²SCAN", "program": "dft", "energy_above_hull_meV_per_atom": 86, "magnetic_order": "antiferromagnetic"}, "notes_on_the_results": {"notes": ["The plasma frequency is 1.82 eV in the ab plane and 2.10 along c, with a root mean square of 1.92. On their own k-mesh, these sums have 1.16 states per eV and atom at the Fermi level.", "The resistivity times λ is 20.7 × 10⁻¹⁶ Ω m² in the ab plane and 15.2 along c, with a harmonic mean of 18.5.", "The remaining notes are on the crystal's structure and ground state.", "In its magnetic order, a distortion strains the crystal by up to 1.0% and shifts atoms by up to 0.02 Å, which is averaged out in the structure that is given."]}, "run_times": {"this_property": ["r²SCAN single point with band energies, 10 runs (24 atoms, 350 k-points, spin-polarised): from 4 s (bands at 52 k-points) to 6 s (bands at 224 k-points) on one H100 GPU, summing to 51 s.", "r²SCAN single point with band energies, 15 runs (24 atoms, 350 k-points, spin-polarised): from 57 s (bands at 160 k-points) to 1.8 min (bands at 224 k-points) on 16 vCPUs, summing to 19 min.", "BoltzTraP2, band interpolation and Boltzmann transport, 5 runs (24 atoms, 32 bands): from 7 s (300 irreducible k-points) to 30 s (2,016 irreducible k-points) on 4 vCPUs (Intel Xeon), summing to 64 s.", "Together these used 5.2 vCPU-hours and 51 s of an H100."]}}